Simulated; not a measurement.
{"formula": "ScNiPtGa", "space_group": "P-6m2", "property": "electric field gradients and quadrupole couplings", "method": {"name": "r²SCAN", "program": "our DFT code", "known_error": "These runs use's own PAW data, which differ from the ground state's."}, "notes": ["The gradients are for atoms at rest. Vzz is the tensor's principal value of largest size. A coupling is the size of eQVzz/h, for the isotope's tabulated quadrupole moment Q (Stone, IAEA, INDC(NDS)-0833, 2021). A site's number counts its element's sites in the structure's order.", "Spin–orbit coupling is left out, which can move the gradients at and beside Pt. In our tests it moved some heavy elements' by next to nothing, and Bi's in Bi₂Se₃ by over half.", "We haven't compared a gradient at Pt with measurement, so the known error doesn't cover it."], "caution": "Some of these results are doubtful; see the notes after them.", "structure": {"cell": {"a": 4.165, "c": 8.38}, "sites": [["Sc", "1a", 0, 0, 0], ["Sc", "1d", "1/3", "2/3", 0.5], ["Ni", "2g", 0, 0, 0.3408], ["Pt", "2h", "1/3", "2/3", 0.1703], ["Ga", "2i", "2/3", "1/3", 0.2684]], "relaxed_in": "r²SCAN", "starting_structure": "a calculated one from the Open Quantum Materials Database"}, "values": {"sites": {"Sc1": {"Vzz_1e21_V_per_m2": -0.86, "asymmetry": 0.0, "isotope": "45Sc", "quadrupole_coupling_size_MHz": 4.59, "highest_NQR_line_MHz": 0.983}, "Sc2": {"Vzz_1e21_V_per_m2": -4.01, "asymmetry": 0.0, "isotope": "45Sc", "quadrupole_coupling_size_MHz": 21.3, "highest_NQR_line_MHz": 4.57}, "Ni": {"Vzz_1e21_V_per_m2": -4.94, "asymmetry": 0.0, "isotope": "61Ni", "quadrupole_coupling_size_MHz": 19.4, "highest_NQR_line_MHz": 9.68}, "Pt": {"Vzz_1e21_V_per_m2": -10.6, "asymmetry": 0.0, "Vzz_axis": "along c (towards a neighbouring Sc)"}, "Ga": {"Vzz_1e21_V_per_m2": 9.77, "asymmetry": 0.0, "isotope": "69Ga", "quadrupole_coupling_size_MHz": 40.4, "highest_NQR_line_MHz": 20.2}}}, "ground_state": {"method": "r²SCAN", "program": "our DFT code", "energy_above_hull_meV_per_atom": 49, "magnetic_order": "none"}, "notes_on_the_results": {"notes": ["By Löwdin's projections in our DFT code, Pt's d orbitals hold 9.03 electrons, and dxy + dx²−y² − (dxz + dyz)/2 − dz² is −0.05, with z along the axis of Vzz. These counts move charge from anions to cations, so they compare only between sites with like neighbours, and to about 0.03 electron. A positive imbalance makes Vzz more positive, but uneven p orbitals, which aren't counted, often outweigh it.", "The gradient at Pt is what is left of large parts that cancel.", "The gradient at Ni is less sure than the known error says. In our repeats of gradients over 0.3 × 10²¹ V/m² that passed our other checks, our DFT code's and VASP's sizes differed by over a quarter at 17 of 48 sites of Ni, against 4% of the sites of most other elements.", "At Sc1, Sc2, Ni and Ga, a coarser mesh of k-points may change the gradient by up to a quarter, or by 0.04 × 10²¹ V/m² where it is small."]}, "run_times": {"this_property": ["Our DFT code, r²SCAN single point with electric field gradients (8 atoms, 4,000 k-points): 1.9 min on 4 vCPUs (Intel Xeon).", "Our DFT code, r²SCAN single point with electric field gradients on a coarser k-mesh as a check (8 atoms, 1,800 k-points): 27 s on 4 vCPUs (Intel Xeon).", "Our DFT code, r²SCAN single point (8 atoms, 864 k-points): 51 s on 4 vCPUs (Intel Xeon).", "Together these used 13 vCPU-minutes."]}}